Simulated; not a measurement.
{"formula": "Ti3O5", "space_group": "C2/m", "property": "a calculation that gave no result", "of": {"calculation": "the phonons' Boltzmann equation", "settings": {"functional": "r2SCAN+U", "temperature": 300, "grain": 100}}, "method": {"name": "the phonons' Boltzmann equation, for the crystal as relaxed in r²SCAN+U (U = 1.4 eV on Ti)", "program": "dft"}, "notes": ["Those differ slightly, which adds to the error of any difference between the runs, and can by itself fail a check.", "The remaining notes are on the crystal's structure and ground state.", "r²SCAN+U can choose the wrong magnetic order, or give one to a crystal that really has none.", "A U can give moments to a compound with one d electron that really has none, as it does the metal SrVO₃, and VO₂, whose ions really pair."], "caution": "The crystal's structure or ground state is in some doubt; see the notes after the results.", "structure": {"cell": {"a": 9.891, "b": 3.791, "c": 10.111, "beta": 89.72}, "sites": [["Ti", "4i", 0.1353, 0, 0.0578], ["Ti", "4i", 0.1344, 0, 0.4335], ["Ti", "4i", 0.1936, 0, 0.7548], ["O", "4i", 0.0521, 0, 0.8758], ["O", "4i", 0.0449, 0, 0.6127], ["O", "4i", 0.2256, 0, 0.2614], ["O", "4i", 0.3106, 0, 0.5638], ["O", "4i", 0.3169, 0, 0.9279]], "relaxed_in": "r²SCAN+U (U = 1.4 eV on Ti)", "starting_structure": "a calculated one from the Materials Project"}, "ground_state": {"method": "r²SCAN+U", "program": "dft", "energy_above_hull_meV_per_atom": 7, "magnetic_order": "antiferromagnetic"}, "notes_on_the_results": {"notes": ["The conductivity isn't settled, since in 1 of the first 2 pairs of displaced supercells the electrons settled with other magnetic moments than the crystal's at rest.", "The remaining notes are on the crystal's structure and ground state.", "The crystal lies 7 meV per atom above another structure of this formula, one from our own calculations in space group Cmc2_1."]}, "run_times": {"this_calculation": ["Drawing of randomly displaced supercells: 2 s on 4 vCPUs (AMD EPYC).", "r²SCAN+U single point, with its SCF unconverged (160 atoms, 18 k-points, spin-polarised): 96 min on 32 vCPUs (AMD EPYC).", "r²SCAN+U single point, out of memory (160 atoms, 18 k-points, spin-polarised): 16 s on 32 vCPUs (AMD EPYC).", "r²SCAN+U single point, 2 runs (160 atoms, 18 k-points, spin-polarised): 73 min to 3.3 h each on 32 vCPUs (AMD EPYC).", "r²SCAN+U single point, 2 runs (96 atoms, 3×3×3 k-mesh, spin-polarised): 5.7 to 11 min each on 16 vCPUs (AMD EPYC).", "Together these used 201 vCPU-hours."]}}